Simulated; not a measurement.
{"formula": "Ti4Ta2Ga3C3", "space_group": "C2/c", "property": "electric field gradients and quadrupole couplings", "method": {"name": "r²SCAN", "program": "dft", "known_error": "In our tests on 74 crystals, 83 quadrupole couplings of various elements lay typically 10% from the measured ones, and within 25% four times in five, though small ones can be far off."}, "notes": ["The gradients are for atoms at rest. Vzz is the tensor's principal value of largest size. A coupling is the size of eQVzz/h, for the isotope's tabulated quadrupole moment Q (Stone, IAEA, INDC(NDS)-0833, 2021). A site's number counts its element's sites in the structure's order.", "Spin–orbit coupling is left out, which can move the gradients at and beside Ta. In our tests it moved some heavy elements' by next to nothing, and Bi's in Bi₂Se₃ by over half."], "caution": "Some of these results are doubtful; see the notes after them.", "values": {"sites": {"Ti1": {"Vzz_1e21_V_per_m2": 1.51, "asymmetry": 0.22, "isotope": "49Ti", "quadrupole_coupling_size_MHz": 9.03, "highest_NQR_line_MHz": 1.92}, "Ti2": {"Vzz_1e21_V_per_m2": 1.5, "asymmetry": 0.25, "isotope": "49Ti", "quadrupole_coupling_size_MHz": 8.97, "highest_NQR_line_MHz": 1.91}, "Ta": {"Vzz_1e21_V_per_m2": 9.71, "asymmetry": 0.15, "isotope": "181Ta", "quadrupole_coupling_size_MHz": 744, "highest_NQR_line_MHz": 159}, "Ga1": {"Vzz_1e21_V_per_m2": -14.7, "asymmetry": 0.01, "Vzz_axis": "at 39° to its shortest bond (to Ti)", "isotope": "69Ga", "quadrupole_coupling_size_MHz": 61.0, "highest_NQR_line_MHz": 30.5}, "Ga2": {"Vzz_1e21_V_per_m2": -14.8, "asymmetry": 0.0, "Vzz_axis": "at 39° to its shortest bond (to Ti)", "isotope": "69Ga", "quadrupole_coupling_size_MHz": 61.1, "highest_NQR_line_MHz": 30.5}, "C1": {"Vzz_1e21_V_per_m2": -0.46, "asymmetry": 0.67}, "C2": {"Vzz_1e21_V_per_m2": 0.27, "asymmetry": 0.24}}}, "structure": {"cell": {"a": 9.254, "b": 5.343, "c": 13.699, "beta": 103}, "sites": [["Ti", "8f", 0.1123, 0.0809, 0.0873], ["Ti", "8f", 0.2199, 0.0845, 0.4126], ["Ta", "8f", 0.055, 0.4157, 0.9112], ["Ga", "4e", 0, 0.9243, 0.25], ["Ga", "8f", 0.1702, 0.413, 0.2495], ["C", "4c", 0.25, 0.25, 0], ["C", "8f", 0.0835, 0.2493, 0.5]], "relaxed_in": "r²SCAN", "starting_structure": "a calculated one from the Open Quantum Materials Database"}, "ground_state": {"method": "r²SCAN", "program": "dft", "energy_above_hull_meV_per_atom": 0, "magnetic_order": "none"}, "notes_on_the_results": {"notes": ["By Löwdin's projections, Ga1's p orbital along the axis of Vzz holds 1.06 electrons, and the two across it 0.66 each on average; Ga2's p orbital along the axis of Vzz holds 1.06 electrons, and the two across it 0.66 each on average. These counts move charge from anions to cations, so they compare only between sites with like neighbours, and to about 0.03 electron. In our tests such counts followed large changes of a gradient, but not always those of about 10%.", "At Ti1, Ti2, Ta, C1 and C2, a coarser mesh of k-points may change the gradient by up to a quarter, or by 0.04 × 10²¹ V/m² where it is small."]}, "run_times": {"this_property": ["r²SCAN single point with electric field gradients, 2 runs (24 atoms): 26 s (300 k-points) and 60 s (576 k-points) on 16 vCPUs.", "r²SCAN single point (24 atoms, 300 k-points): 37 s on 16 vCPUs (AMD EPYC).", "Together these used 33 vCPU-minutes."]}}